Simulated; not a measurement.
{"formula": "ZnO", "space_group": "P6_3mc", "property": "a dopant's or impurity's charge states, levels and formation energy", "of": {"defect": "Pd on Zn's site"}, "series": ["Guests on Zn's site in ZnO (P6_3mc)", "Pd on Zn's site in different crystals"], "results": {"r²SCAN": {"method": {"name": "r²SCAN supercell at one k-point, searched from several starting structures in PBEsol, corrected for its size, and set against HSE06's band edges, with the energies of the states that are stable or nearly so from a larger supercell of 140 atoms", "program": "VASP 6.6.1 for the supercells and the alignment of the band edges, and our DFT code for the host's permittivities, gap in HSE06 and competing phases, with our own scripts for the search, the relaxations and the size correction", "known_error": "As it's run here, against 33 measured levels of 4d and 5d metals on a site (21 in Si or Ge), this method was 0.18 eV off on average, or 14% of the gap (35% at worst), and mostly too high, where guessing mid-gap is 26% off. Any that it didn't find in the gap (5) count as at its edge. That passed our mark. The tests of the method as it's run here weren't blind: the calculation, and our rules for which values count, were refined after results on those cases had been seen, though nothing was fitted to them. Formation energies were checked only for 8 interstitial 3d metals in Si, and were 0.43 eV (16%) from measured ones on average, and mostly too low.", "formation_energies": "They are VASP's, all lowered by 0.02 eV, which is our DFT code's difference from it on single points at a charge of +1, each with its own elements. That is because VASP's PAW files here are lighter."}, "values": {"host_band_gap_in_HSE06_eV": 2.54, "stable_charges": [1, 0, -1], "further_charges_may_be_stable": true, "transition_levels": [{"charges": "+1/0", "above_valence_band_eV": 1.45, "below_conduction_band_eV": 1.1}, {"charges": "0/-1", "above_valence_band_eV": 2.46, "below_conduction_band_eV": 0.08}], "formation_energy_with_fermi_level_at_valence_band_top_eV": {"+1": 0.77, "0": 2.21, "-1": 4.67, "-2": 7.87}, "formation_energy_with_fermi_level_in_mid_gap_eV": 2.04, "growth_for_these_energies": {"favours_the_defect": "most", "chemical_potentials_from_elements_at_0_K_eV": {"Pd": -0.08, "Zn": -2.18}, "in_equilibrium_with": ["solid PdO from the Materials Project"]}, "unpaired_electrons": {"+1": 3, "0": 2, "-1": 1}, "capture_of_a_carrier": {"charge_before": 0, "captures": "hole", "zero_phonon_line_eV": 1.45, "relaxation_energy_eV": null, "mean_phonon_energy_meV": null, "huang_rhys_factor": null, "classical_barrier_to_nonradiative_capture_eV": null, "emission_peak_if_radiative_eV": null, "emission_width_at_300_K_eV": null}}, "bader_charges": {"method": "Bader's partition of r²SCAN's density in our DFT code, on VASP's structures and spins, in units of e. They are usually much smaller than formal charges.", "by_the_cell's_charge": {"+1": {"guest": 1.12, "atom_that_it_replaces": 1.29, "nearest_neighbours": [{"element": "O", "count": 4, "mean_charge": -1.14, "in_the_perfect_crystal": -1.29}]}, "0": {"guest": 0.88, "atom_that_it_replaces": 1.29, "nearest_neighbours": [{"element": "O", "count": 4, "mean_charge": -1.2, "in_the_perfect_crystal": -1.29}]}, "−1": {"guest": 0.47, "atom_that_it_replaces": 1.29, "nearest_neighbours": [{"element": "O", "count": 3, "mean_charge": -1.23, "in_the_perfect_crystal": -1.29}]}}}, "second_code": {"method": "Our DFT code repeated the stable states in r²SCAN as single points on VASP's structures and spins, with its own PAW files and its own energies of the elements. It then searched each for a lower electronic state, with the spin free and the atoms held. The structures, the band edges, any change in a larger supercell and any hydrogen-like estimate are taken from the first calculation, so those aren't checked.", "levels_above_valence_band": {"(+1/0)": {"VASP_eV": 1.45, "dft_eV": 1.45, "difference_as_percent_of_the_gap": 0.0}, "(0/−1)": {"VASP_eV": 2.46, "dft_eV": 2.48, "difference_as_percent_of_the_gap": 0.9}}, "formation_energy_from_the_elements_in_mid_gap": {"VASP_eV": 4.16, "dft_eV": 4.14, "difference_as_percent": -0.5}, "search_by_charge": {"+1": "It found no state more than 0.05 eV lower.", "0": "It found no state more than 0.05 eV lower.", "−1": "It found no state more than 0.05 eV lower."}}}, "HSE06": {"method": {"name": "HSE06 supercell at one k-point, with the atoms relaxed from where r²SCAN left them after a search in PBEsol, and corrected for its size, with r²SCAN's changes of energy in a larger supercell of 140 atoms", "program": "Our DFT code, after the semilocal runs in VASP 6.6.1, with our own scripts for the search, the relaxations and the size correction", "known_error": "As it's run here, against 33 measured levels of 4d and 5d metals on a site (21 in Si or Ge), this method was 0.12 eV off on average, or 10% of the gap (32% at worst), and mostly too high, where guessing mid-gap is 26% off. Any that it didn't find in the gap (6) count as at its edge. That passed our mark. The tests of the method as it's run here weren't blind: the calculation, and our rules for which values count, were refined after results on those cases had been seen, though nothing was fitted to them."}, "values": {"host_band_gap_eV": 2.54, "stable_charges": [1, 0, -1], "transition_levels": [{"charges": "+1/0", "above_valence_band_eV": 1.21, "below_conduction_band_eV": 1.34}, {"charges": "0/-1", "above_valence_band_eV": 2.44, "below_conduction_band_eV": 0.1}], "capture_of_a_carrier": {"charge_before": 1, "captures": "electron", "zero_phonon_line_eV": 1.34, "relaxation_energy_eV": 0.77, "mean_phonon_energy_meV": 65, "huang_rhys_factor": 11.9, "classical_barrier_to_nonradiative_capture_eV": 0.1, "emission_peak_if_radiative_eV": null, "emission_width_at_300_K_eV": null}}}, "DD-RSH-CAM": {"method": {"name": "DD-RSH-CAM supercell at one k-point, with the atoms relaxed from where r²SCAN left them after a search in PBEsol, and corrected for its size, with r²SCAN's changes of energy in a larger supercell of 140 atoms", "program": "Our DFT code, after the semilocal runs in VASP 6.6.1, with our own scripts for the search, the relaxations and the size correction", "known_error": "As it's run here, against 31 measured levels of 4d and 5d metals on a site (21 in Si or Ge), this method was 0.17 eV off on average, or 13% of the gap (32% at worst), and mostly too high, where guessing mid-gap is 25% off. Any that it didn't find in the gap (6) count as at its edge. That passed our mark. It gave no value for 2 more. The tests of the method as it's run here weren't blind: the calculation, and our rules for which values count, were refined after results on those cases had been seen, though nothing was fitted to them."}, "values": {"host_band_gap_eV": 3.94, "stable_charges": [1, 0, -1], "further_charges_may_be_stable": true, "transition_levels": [{"charges": "+1/0", "above_valence_band_eV": 2.07, "below_conduction_band_eV": 1.87}, {"charges": "0/-1", "above_valence_band_eV": 3.64, "below_conduction_band_eV": 0.31}], "capture_of_a_carrier": {"charge_before": 0, "captures": "hole", "zero_phonon_line_eV": 2.07, "relaxation_energy_eV": 0.89, "mean_phonon_energy_meV": 55, "huang_rhys_factor": 16.1, "classical_barrier_to_nonradiative_capture_eV": 0.39, "emission_peak_if_radiative_eV": 1.18, "emission_width_at_300_K_eV": 0.59}}}}, "agreement": "The functionals r²SCAN, HSE06 and DD-RSH-CAM agree that this defect can turn positive (a donor level) or negative (an acceptor level), and that it is stable at a charge of +1, 0 and −1. A level counts here however deep it is, and needn't dope the crystal. Further charges may be stable in r²SCAN and DD-RSH-CAM. Of the levels that can be compared, (+1/0) differs most: r²SCAN, HSE06 and DD-RSH-CAM put it 57%, 48% and 53% of the way up their gaps, and differ by 9% of the gap. These results aren't independent: the hybrids start from r²SCAN's structures and spins, or from each other's, and try no other charge, and r²SCAN takes HSE06's band edges.", "formation_energy_from_the_elements_in_mid_gap": {"about": "The guest comes from its element at 0 K, and any atom that it replaces returns to its own, so no compound limits their chemical potentials. The Fermi level is in the middle of HSE06's gap, and each method has its own lowest charge there. The elements have r²SCAN's structures and magnetic orders in each method, but for weak moments and moves worth under 0.05 eV, and any change that r²SCAN found in a larger supercell is added in each. Unless it's noted otherwise, the r²SCAN and rev-vdW-DF2 values are VASP's, shifted by our DFT code's difference from it on single points in r²SCAN. The HSE06 value comes from the same code and supercells as its levels, with no dispersion forces. The rev-vdW-DF2 value comes from single points in VASP on r²SCAN's structures and spins, at each charge within 0.5 eV of the lowest in r²SCAN. HSE06's and rev-vdW-DF2's formation energies haven't been checked against measurements. The charge in mid-gap is +1 in r²SCAN, 0 in HSE06, +1 in rev-vdW-DF2. HSE06's value rests on elemental Pd, and a hybrid is poorly suited to a metal with partly filled d bands.", "r²SCAN": {"program": "VASP, shifted towards our DFT code", "charge": 1, "energy_eV": 4.14}, "HSE06": {"program": "our DFT code", "charge": 0, "energy_eV": 4.21, "by_charge_with_fermi_level_at_valence_band_top_eV": {"+1": 3.0, "0": 4.21, "−1": 6.66}}, "rev-vdW-DF2": {"program": "VASP, shifted towards our DFT code", "charge": 1, "energy_eV": 4.22}, "agreement": {"on_the_sign": "they agree", "spread_eV": 0.08, "spread_as_percent_of_the_mean_size": 2}}, "explaining_quantities": {"about": "These are for the first supercell, and the charges that came out stable, except those whose energy is only an estimate. Each functional relaxes from the last one's structure, and stops once it's predicted to gain under 8 meV more (16 in r²SCAN, after its first step), so distances may be a few hundredths of an Å off its own minimum, or still the last one's. One k-point can split bonds that should be equal, by as much as 6% for a soft centre in a narrow gap, and so a splitting of that size doesn't show a real distortion. A guest's move off its site may be false too. Orbitals are Kohn–Sham ones at the supercell's one k-point, which misses the band edges, and count from that functional's own valence-band top with no correction for the cell's charge, so they aren't transition levels. The nearest atoms needn't all be bonded.", "host_band_edges_on_r²SCAN's_structure_with_the_mean_potentials_aligned": {"r²SCAN": {"valence_band_top_eV": 0.0, "conduction_band_bottom_eV": 1.23}, "HSE06": {"valence_band_top_eV": -0.91, "conduction_band_bottom_eV": 1.63}}, "host_static_permittivity_in_r²SCAN_principal_values": [8.8, 8.8, 9.7], "r²SCAN": {"moments_and_shares": "within VASP's atomic spheres", "nearest_atoms_of_the_replaced_atom_Å": {"O": [1.97, 1.97, 1.97, 1.98]}, "by_charge": {"+1": {"nearest_atoms_Å": {"O": [2.06, 2.07, 2.07, 2.08]}, "guest_off_its_site_Å": 0.03, "largest_move_of_a_host_atom_Å": 0.12, "the_cell's_moment_μB": 3, "moment_on_the_guest_μB": 1.54, "highest_filled_orbital": {"eV": -0.14, "percent_on_the_guest": 2}, "lowest_empty_orbital": {"eV": 0.77, "percent_on_the_guest": 58}}, "0": {"nearest_atoms_Å": {"O": [2.13, 2.14, 2.16, 2.17]}, "guest_off_its_site_Å": 0.32, "largest_move_of_a_host_atom_Å": 0.38, "the_cell's_moment_μB": 2, "moment_on_the_guest_μB": 1.24, "highest_filled_orbital": {"eV": 0.54, "percent_on_the_guest": 58}, "lowest_empty_orbital": {"eV": 1.44, "percent_on_the_guest": 67}}, "-1": {"nearest_atoms_Å": {"O": [2.06, 2.06, 2.47, 2.52]}, "guest_off_its_site_Å": 0.76, "largest_move_of_a_host_atom_Å": 0.4, "the_cell's_moment_μB": 1, "moment_on_the_guest_μB": 0.6, "highest_filled_orbital": {"eV": 1.15, "percent_on_the_guest": 72}, "lowest_empty_orbital": {"eV": 1.89, "percent_on_the_guest": 40}}}}, "HSE06": {"moments_and_shares": "Hirshfeld's and Voronoi's, in our DFT code", "nearest_atoms_of_the_replaced_atom_Å": {"O": [1.97, 1.97, 1.97, 1.98]}, "by_charge": {"+1": {"nearest_atoms_Å": {"O": [2.04, 2.04, 2.04, 2.05]}, "guest_off_its_site_Å": 0.03, "largest_move_of_a_host_atom_Å": 0.08, "the_cell's_moment_μB": 3, "moment_on_the_guest_μB": 1.67, "highest_filled_orbital": {"eV": -0.17, "percent_on_the_guest": 2}, "lowest_empty_orbital": {"eV": 2.13, "percent_on_the_guest": 54}}, "0": {"nearest_atoms_Å": {"O": [2.12, 2.12, 2.13, 2.14]}, "guest_off_its_site_Å": 0.22, "largest_move_of_a_host_atom_Å": 0.31, "the_cell's_moment_μB": 2, "moment_on_the_guest_μB": 1.36, "highest_filled_orbital": {"eV": 0.6, "percent_on_the_guest": 47}, "lowest_empty_orbital": {"eV": 3.02, "percent_on_the_guest": 63}}, "-1": {"nearest_atoms_Å": {"O": [2.06, 2.06, 2.47, 2.53]}, "guest_off_its_site_Å": 0.68, "largest_move_of_a_host_atom_Å": 0.39, "the_cell's_moment_μB": 1, "moment_on_the_guest_μB": 0.7, "highest_filled_orbital": {"eV": 1.37, "percent_on_the_guest": 47}, "lowest_empty_orbital": {"eV": 3.33, "percent_on_the_guest": 14}}}}, "DD-RSH-CAM": {"moments_and_shares": "Hirshfeld's and Voronoi's, in our DFT code", "nearest_atoms_of_the_replaced_atom_Å": {"O": [1.97, 1.97, 1.97, 1.98]}, "by_charge": {"+1": {"nearest_atoms_Å": {"O": [2.03, 2.03, 2.03, 2.04]}, "guest_off_its_site_Å": 0.02, "largest_move_of_a_host_atom_Å": 0.07, "the_cell's_moment_μB": 3, "moment_on_the_guest_μB": 1.76, "highest_filled_orbital": {"eV": -0.2, "percent_on_the_guest": 1}, "lowest_empty_orbital": {"eV": 3.87, "percent_on_the_guest": 56}}, "0": {"nearest_atoms_Å": {"O": [2.11, 2.11, 2.14, 2.15]}, "guest_off_its_site_Å": 0.15, "largest_move_of_a_host_atom_Å": 0.28, "the_cell's_moment_μB": 2, "moment_on_the_guest_μB": 1.49, "highest_filled_orbital": {"eV": 0.64, "percent_on_the_guest": 40}, "lowest_empty_orbital": {"eV": 4.79, "percent_on_the_guest": 14}}, "-1": {"nearest_atoms_Å": {"O": [2.1, 2.1, 2.46, 2.52]}, "guest_off_its_site_Å": 0.57, "largest_move_of_a_host_atom_Å": 0.39, "the_cell's_moment_μB": 1, "moment_on_the_guest_μB": 0.81, "highest_filled_orbital": {"eV": 1.6, "percent_on_the_guest": 64}, "lowest_empty_orbital": {"eV": 4.83, "percent_on_the_guest": 6}}}}}, "structure": {"host": {"relaxed_in": "r²SCAN", "relaxed_by": "our DFT code", "cell": {"a": 3.235, "c": 5.212}, "sites": [["Zn", "2b", "1/3", "2/3", 0], ["O", "2b", "1/3", "2/3", 0.3796]], "starting_structure": "a measured one from the Crystallography Open Database"}, "defect_in_r²SCAN": {"supercell_vectors_Å": [[9.706, 0.0, 0.0], [4.853, 8.406, 0.0], [0.0, 0.0, 10.423]], "the_16_nearest_atoms_from_the_guest_by_charge_Å": {"+1": [["O", -1.7, -0.98, -0.64], ["O", 1.71, -0.97, -0.64], ["O", 0.02, 1.96, -0.64], ["O", 0.01, 0.0, 2.08], ["O", 0.0, 0.0, -3.18], ["Zn", -1.64, -0.95, -2.64], ["Zn", 0.01, 1.89, -2.64], ["Zn", 1.65, -0.94, -2.64], ["Zn", -1.62, -2.84, 0.04], ["Zn", -3.27, 0.03, 0.04], ["Zn", -1.65, -0.95, 2.66], ["Zn", -1.64, 2.84, 0.04], ["Zn", 1.64, -2.84, 0.04], ["Zn", 0.01, 1.91, 2.67], ["Zn", 1.66, -0.95, 2.66], ["Zn", 1.67, 2.83, 0.04]], "0": [["O", 1.62, -0.98, -0.99], ["O", -0.39, 0.22, 2.09], ["O", -0.25, 2.01, -0.76], ["O", -1.86, -0.82, -0.77], ["Zn", 1.29, -0.77, 2.49], ["Zn", 3.03, 0.1, -0.16], ["Zn", 1.4, -2.74, -0.15], ["Zn", 1.37, 2.94, -0.13], ["Zn", -1.86, -2.67, -0.14], ["Zn", -1.98, -0.82, 2.52], ["Zn", -0.31, 2.11, 2.54], ["Zn", 1.39, -0.84, -2.91], ["Zn", -0.26, 1.96, -2.73], ["Zn", -1.85, -0.81, -2.74], ["O", -0.24, 0.11, -3.4], ["O", 2.91, 0.13, 1.82]], "-1": [["O", -0.67, 1.92, -0.29], ["O", 1.33, -1.55, -0.29], ["O", -2.13, -1.23, -0.27], ["O", -0.54, -0.32, 2.44], ["Zn", -0.59, 1.52, -2.23], ["Zn", 1.02, -1.28, -2.23], ["Zn", 2.72, -0.35, 0.4], ["Zn", 1.06, 2.53, 0.41], ["O", -0.57, -0.33, -2.95], ["O", 2.65, 1.53, -0.24], ["Zn", -2.16, -1.25, -2.21], ["Zn", -0.58, 1.53, 2.94], ["Zn", 1.04, -1.27, 2.94], ["Zn", -2.31, 2.52, 0.45], ["Zn", 1.03, -3.26, 0.46], ["O", 1.06, 2.5, 2.38]]}}}, "notes": {"on all the methods": ["Charges from +2 to −2 were calculated, in a supercell of 72 atoms whose images lie 9.7 Å apart. There, at one mean-value k-point, away from Γ, VASP relaxed 70 defect structures with PBEsol, and then, with r²SCAN, the best at each charge that the defect held. A relaxation stops, often at its first step in the second functional, once it is predicted to gain under 4 meV more in the first or 8 meV in the second (16 after its first step), and that gain is counted. One that runs out of steps may have up to 50 meV left. The size correction (after Kumagai and Oba) uses a static permittivity of 8.8 to 9.7 by axis. Of the structures in PBEsol, 32 began from random distortions, at charges of +2, +1, 0 and −1, and one of these came to no usable end. Where PBEsol left other forms near the best there, the lowest few were relaxed in r²SCAN too. Last, eleven in PBEsol began from the best structure of a nearby charge. That stage found no clearly lower state that is counted. Since the first supercell's size can decide between close structures, one more of them, at a charge of −1, was relaxed in r²SCAN in a larger one too. No clearly lower state came of that.", "An electron that might trap itself beside it wasn't sought.", "Only the nearest neighbours are listed, so longer bonds may be left out.", "Every value leaves out spin–orbit coupling, which in r²SCAN narrows the host's gap by 0.02 eV (2%).", "The host was relaxed with its symmetry kept. On a coarser k-mesh that both codes took, VASP's gap with the supercell's PAW files differs from our DFT code's in HSE06 by −0.058 eV (−2.3%), and in DD-RSH-CAM by −0.083 eV (−2.1%). The conduction-band bottom is set by our DFT code's gap, so depths below it from VASP's cells would change by as much against VASP's own.", "DD-RSH-CAM's share of exact exchange comes from the electronic permittivity in r²SCAN, and wasn't made self-consistent. Fitted to the screening in the random-phase approximation on r²SCAN's bands, its inverse range is 1.40 Å⁻¹.", "The search can still miss a lower structure. In 91 settled defects of a random sample, twelve further random starting structures at each charge that they held lowered the least energy at some Fermi level by over 0.1 eV in 11, in r²SCAN's first supercell. The median of those falls was 0.4 eV (17% of the gap), and the largest 1.9 eV. Counting unstable charges too, 27 of 424 states fell by over 0.1 eV. This record's values include no such further random structures.", "To scale any error here, 0.1 eV is 3.9% of this crystal's gap in HSE06. The tests and other runs of ours that the methods' notes cite mostly used earlier builds of the programs."], "on r²SCAN": ["Aligned by the mean electrostatic potential, HSE06's valence-band top lies 0.92 eV below r²SCAN's, and its conduction-band bottom 0.40 eV above r²SCAN's, whose gap is 1.23 eV with the supercell's settings. Unless it is said below, a deep level stays put while those edges move, so its depth changes by that edge's shift.", "With r²SCAN, VASP also relaxed the states that are stable or nearly so in a larger supercell, of 140 atoms whose images lie 12.4 Å apart, and corrected them likewise. That changed their energies by −0.05 eV at +2, +0.01 eV at +1, +0.02 eV at 0 and −0.03 eV at −1. The results include those changes, while the structures and the relaxation that follows a capture are the first cell's. Any other charge takes the change of the nearest one that was repeated. Counting from the valence-band top, the first cell alone gave (+1/0) at 1.43 eV; (0/−1) at 2.51 eV.", "At a charge of 0, with two unpaired electrons and 66% of the atoms' spin on one Pd, it has 4 O at 2.13 to 2.17 Å, where Zn had 4 O at 1.97 Å, and lies 0.3 Å off the site. At a charge of −1, with one unpaired electron and 65% of the atoms' spin on one Pd, it has 3 O at 2.06 to 2.47 Å, where Zn had 4 O at 1.97 Å (of which 1 O is now 2.52 Å away), and lies 0.8 Å off the site. At a charge of +1, with three unpaired electrons and 54% of the atoms' spin on one Pd, it has 4 O at 2.07 Å, where Zn had 4 O at 1.97 Å.", "At a charge of 0 the defect can capture a hole from the valence-band top, which frees 1.45 eV. The atoms then move, by 4.8 amu^½ Å in mass-weighted distance. Any error in HSE06's gap passes into these energies. With the atoms held, the captured hole's level lies near its band as the supercell's own run has that, which needn't be at the edge from which these energies count. So it may be mixed with that band's states, which would weaken the forces, and the relaxation energy, the phonons' energy, the Huang–Rhys factor, the barrier and any emission aren't settled. This isn't the light of a transition within Pd's own d or f shells, which wasn't calculated. In our tests of an earlier version of this method in GaN, emission peaks were 0.15 to 0.9 eV too low, or 4 to 26% of its gap.", "Where Pd has a partly filled d or f shell, its levels are less sure, since r²SCAN misplaces such a shell. At a charge of +2 a state with two unpaired electrons lay lowest in PBEsol, but had some of its charge in a band. So the one that was kept, with no unpaired electrons, may be an excited state, and that charge more stable than it seems.", "No formation energy is given at a charge of +2, where the spin that lay lowest in PBEsol had some of its charge in a band, so that the one that was kept may be an excited state.", "O₂ is taken as no richer than at 1000 K and 1 bar, and all else is at 0 K.", "At a charge of −2, where it isn't stable, the last carriers may be the band's own, which only so small a cell holds near the defect. The level (0/−1) lies inside r²SCAN's own conduction band, and would leave the gap if it moved with that edge to HSE06's. The level (0/−1) lies so near the conduction-band bottom that the charge −1 may not be stable. HSE06 often makes so wide a gap too narrow, by a few tenths of an eV or, in the widest, by over 2 eV, so levels may lie further from one edge or both than is given, and one just inside the true gap may be missed. The edges' error also passes into the formation energies of charged states, and of those with a shallow or localised carrier.", "The chemical potentials rest on energies at 0 K in r²SCAN, by our DFT code, of the elements, the host and any competing phases, each relaxed within its symmetry and searched for lower magnetic states in small cells. Those phases were picked from lists of known and predicted crystals by earlier calculations and learned potentials' estimates, so one may have been missed. Unmeasured cells that seem to be only the host with a little of the guest weren't counted.", "The formation energy depends only on the difference between the two chemical potentials, and other pairs may give the same."], "on HSE06": ["Our DFT code then relaxed the perfect cell and seven of the defect's structures in HSE06, on the same lattice. The perfect cell's atoms moved by up to 0.01 Å, which gained 0.00 eV, and the defect's structures were given the same moves beforehand. The valence-band top and the gap of 2.54 eV are HSE06's by our DFT code for the crystal's own cell, whose atoms were relaxed likewise, but on a k-mesh and with its symmetry kept. That hardly changed the gap.", "At each structure's end our DFT code searched for a lower electronic state, with the net spin free. The atoms were held in that search, so it can miss a state that is lower only once they have moved. For the states that count it found none more than 0.03 eV lower.", "With r²SCAN, VASP also relaxed the states that are stable or nearly so in a larger supercell, of 140 atoms whose images lie 12.4 Å apart, and corrected them likewise. That changed their energies by −0.05 eV at +2, +0.01 eV at +1, +0.02 eV at 0 and −0.03 eV at −1. HSE06 wasn't run in that cell, and its energies at those charges are given the same changes. Any other charge takes the change of the nearest one that was repeated.", "As the Fermi level rises through the gap, the defect's charge goes from +1 to 0, then −1. (+1/0) lies 1.21 eV above the valence-band top and 1.34 eV below the conduction-band bottom. (0/−1) lies 2.44 eV above the valence-band top and 0.10 eV below the conduction-band bottom.", "Counting from the valence-band top, the study from r²SCAN's energies, in the same gap, has (+1/0) at 1.45 eV; (0/−1) at 2.46 eV.", "At a charge of 0, with two unpaired electrons and 68% of the atoms' spin on one Pd, it has 4 O at 2.13 Å, where Zn had 4 O at 1.97 Å. At a charge of +1, with three unpaired electrons and 55% of the atoms' spin on one Pd, it has 4 O at 2.04 Å, where Zn had 4 O at 1.97 Å. At a charge of −1, with one unpaired electron and 70% of the atoms' spin on one Pd, it has 3 O at 2.06 to 2.47 Å, where Zn had 4 O at 1.97 Å (of which 1 O is now 2.53 Å away), and lies 0.7 Å off the site.", "The defect's own relaxation in HSE06 gained 0.35 eV at +2, 0.04 eV at +1, 0.05 eV at 0, 0.04 eV at −1 and 0.06 eV at −2.", "At a charge of +1 the defect can capture an electron from the conduction-band bottom, which frees 1.34 eV. The atoms then move, by 3.7 amu^½ Å in mass-weighted distance, and give 0.77 eV to phonons, so the emission peaks at 0.57 eV. Of that relaxation, 0.25 eV is the correction for the cell's size, mostly for the ions' polarisation beyond it. The motion and its forces are only those within the cell. By the forces that set off that motion, the phonons' mean energy is 65 meV, and so the Huang–Rhys factor is 12. That makes the band 0.53 eV wide at half its height in the cold, and 0.57 eV at 300 K. The two states' parabolas cross 0.10 eV up, which is the classical barrier to capture without light. Any error in HSE06's gap passes into these energies. Stiff modes rule the phonons' mean energy, so the Huang–Rhys factor is a lower bound. This isn't the light of a transition within Pd's own d or f shells, which wasn't calculated. By these energies so much of what the capture frees goes to phonons that it would hardly give light, so its peak and width are only for information. This hybrid's light, as it's calculated here, wasn't checked against measurement.", "Where Pd has a partly filled d or f shell, its levels are less sure, since its starting structures and spins come from semilocal functionals, and a hybrid too can misplace such a shell.", "The level (0/−1) lies so near the conduction-band bottom that the charge −1 may not be stable. HSE06 often makes so wide a gap too narrow, by a few tenths of an eV or, in the widest, by over 2 eV, so levels may lie further from one edge or both than is given, and one just inside the true gap may be missed."], "on DD-RSH-CAM": ["Our DFT code then relaxed the perfect cell and seven of the defect's structures in DD-RSH-CAM, on the same lattice. The perfect cell's atoms moved by up to 0.01 Å, which gained 0.01 eV, and the defect's structures were given the same moves beforehand. The valence-band top and the gap of 3.94 eV are DD-RSH-CAM's by our DFT code for the crystal's own cell, whose atoms were relaxed likewise, but on a k-mesh and with its symmetry kept. That hardly changed the gap. DD-RSH-CAM's share of exact exchange falls from 100% at short range to 23% at long range, which is the inverse of the crystal's electronic permittivity, and is half way between at 0.3 Å.", "At each structure's end our DFT code searched for a lower electronic state, with the net spin free. The atoms were held in that search, so it can miss a state that is lower only once they have moved. For the states that count it found none more than 0.03 eV lower.", "With r²SCAN, VASP also relaxed the states that are stable or nearly so in a larger supercell, of 140 atoms whose images lie 12.4 Å apart, and corrected them likewise. That changed their energies by −0.05 eV at +2, +0.01 eV at +1, +0.02 eV at 0 and −0.03 eV at −1. DD-RSH-CAM wasn't run in that cell, and its energies at those charges are given the same changes. Any other charge takes the change of the nearest one that was repeated.", "As the Fermi level rises through the gap, the defect's charge goes from +1 to 0, then −1. (+1/0) lies 2.07 eV above the valence-band top and 1.87 eV below the conduction-band bottom. (0/−1) lies 3.64 eV above the valence-band top and 0.31 eV below the conduction-band bottom.", "Counting from the valence-band top, the study from r²SCAN's energies, in HSE06's gap of 2.5 eV, has (+1/0) at 1.45 eV; (0/−1) at 2.46 eV. That puts (+1/0) 1.10 eV and (0/−1) 0.09 eV below HSE06's conduction-band bottom.", "At a charge of 0, with two unpaired electrons and 73% of the atoms' spin on one Pd, it has 4 O at 2.11 to 2.15 Å, where Zn had 4 O at 1.97 Å. At a charge of +1, with three unpaired electrons and 58% of the atoms' spin on one Pd, it has 4 O at 2.03 Å, where Zn had 4 O at 1.97 Å. At a charge of −1, with one unpaired electron and 81% of the atoms' spin on one Pd, it has 4 O at 2.10 to 2.52 Å, where Zn had 4 O at 1.97 Å, and lies 0.6 Å off the site.", "The defect's own relaxation in DD-RSH-CAM gained 0.69 eV at +2, 0.08 eV at +1, 0.11 eV at 0, 0.14 eV at −1 and 0.15 eV at −2.", "At a charge of 0 the defect can capture a hole from the valence-band top, which frees 2.07 eV. The atoms then move, by 2.9 amu^½ Å in mass-weighted distance, and give 0.89 eV to phonons, so the emission peaks at 1.18 eV. Of that relaxation, 0.25 eV is the correction for the cell's size, mostly for the ions' polarisation beyond it. The motion and its forces are only those within the cell. By the forces that set off that motion, the phonons' mean energy is 55 meV, and so the Huang–Rhys factor is 16. That makes the band 0.52 eV wide at half its height in the cold, and 0.59 eV at 300 K. The two states' parabolas cross 0.39 eV up, which is the classical barrier to capture without light. Any error in DD-RSH-CAM's gap passes into these energies. Stiff modes rule the phonons' mean energy, so the Huang–Rhys factor is a lower bound. This isn't the light of a transition within Pd's own d or f shells, which wasn't calculated. This hybrid's light, as it's calculated here, wasn't checked against measurement.", "Where Pd has a partly filled d or f shell, its levels are less sure, since its starting structures and spins come from semilocal functionals, and a hybrid too can misplace such a shell.", "These further numbers aren't settled. Another state at a charge of +2 isn't counted, since a carrier is held only weakly or loosely, and a distortion that wasn't calculated might trap it. If it is counted, then by DD-RSH-CAM's own states, at +2, +1, 0, −1 and −2, (+2/+1) lies 0.25 eV above the valence-band top. The energy of so spread a hole depends on the cell. At its one k-point, the perfect crystal's highest filled level lies 0.14 eV below the valence-band top, and the hole gains up to 0.43 eV by exchange with itself.", "In our tests on oxides of Zn, Cd or main-group metals, DD-RSH-CAM's gap was usually wider than the measured one, in nine of them by 0.7 eV on average. So this gap may be too wide, and levels may lie nearer one edge or both than is given.", "The search can miss holes that are trapped on separate anions, and the hybrid was given a further start for them only where its notes say so, on one choice of atoms. So a state with several holes may lie lower than any here, by some tenths of an eV or more, which would move or add levels on the valence band's side."]}, "run_times": ["HSE06 single point, with a search for lower states, in our DFT code (72 atoms): 217 s on 8 vCPUs (AMD EPYC).", "HSE06 relaxation, with a search for lower states, in our DFT code, 2 runs (72 atoms): 137 to 902 s each on 8 vCPUs (AMD EPYC).", "HSE06 band edges of the host in our DFT code (4 atoms): 7 s on 16 vCPUs (AMD EPYC).", "HSE06 relaxation of the host's own cell in our DFT code (4 atoms): 24 s on 8 vCPUs (Intel Xeon).", "HSE06 band edges of the host in our DFT code (4 atoms): 31 s on 8 vCPUs (Intel Xeon).", "HSE06 relaxation, with a search for lower states, in our DFT code, 4 runs (72 atoms): 29 to 36 s each on one H100.", "HSE06 relaxation, with a search for lower states, in our DFT code, 3 runs (72 atoms): 24 to 41 s each on one H200.", "DD-RSH-CAM single point, with a search for lower states, in our DFT code (72 atoms): 311 s on 8 vCPUs (AMD EPYC).", "DD-RSH-CAM relaxation, with a search for lower states, in our DFT code (72 atoms): 222 s on 8 vCPUs (AMD EPYC).", "DD-RSH-CAM band edges of the host in our DFT code (4 atoms): 9 s on 16 vCPUs (AMD EPYC).", "DD-RSH-CAM relaxation of the host's own cell in our DFT code (4 atoms): 46 s on 8 vCPUs (Intel Xeon).", "DD-RSH-CAM band edges of the host in our DFT code (4 atoms): 44 s on 8 vCPUs (Intel Xeon).", "DD-RSH-CAM relaxation, with a search for lower states, in our DFT code, 4 runs (72 atoms): 46 to 93 s each on one H200.", "DD-RSH-CAM relaxation, with a search for lower states, in our DFT code, 3 runs (72 atoms): 30 to 67 s each on one H100.", "HSE06 single point, with a search for lower states, in our DFT code (72 atoms): 35 s on one H200.", "DD-RSH-CAM single point, with a search for lower states, in our DFT code (72 atoms): 25 s on one H100.", "HSE06 single point of a reference in our DFT code, 2 runs (1 to 2 atoms): 21 to 28 s each on 8 vCPUs (AMD EPYC).", "r²SCAN single point, with a search for lower states, in our DFT code, 4 runs (72 atoms): 30 to 146 s each on 8 vCPUs (AMD EPYC, Intel Xeon).", "r²SCAN single point of a reference in our DFT code, 2 runs (1 to 2 atoms): 3 to 6 s each on 8 vCPUs (AMD EPYC)."]}